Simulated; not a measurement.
{"formula": "Sc2IrPtAl4", "space_group": "Amm2", "property": "Mössbauer parameters", "of": {"nucleus": "193Ir"}, "method": {"name": "r²SCAN", "program": "dft", "known_error": "These runs use's own PAW data, which differ from the ground state's."}, "notes": ["Spin–orbit coupling is left out, which can move the gradients at and beside Ir and Pt. In our tests it moved some heavy elements' by next to nothing, and Bi's in Bi₂Se₃ by over half.", "Where the asymmetry is near 1, the signs and Vzz's axis say little."], "structure": {"cell": {"a": 6.916, "b": 4.138, "c": 9.657}, "sites": [["Sc", "2a", 0, 0, 0], ["Sc", "2b", 0.5, 0, 0.1429], ["Ir", "2a", 0, 0, 0.2812], ["Pt", "2b", 0.5, 0, 0.8606], ["Al", "4c", 0.1966, 0, 0.715], ["Al", "4c", 0.3002, 0, 0.4273]], "relaxed_in": "r²SCAN", "starting_structure": "a calculated one from the Open Quantum Materials Database"}, "values": {"sites": {"Ir": {"isomer_shift_mm_per_s": 1.17, "quadrupole_splitting_mm_per_s": -0.98, "Vzz_1e21_V_per_m2": -5.73, "asymmetry": 0.83, "Vzz_axis": "along b"}}}, "ground_state": {"method": "r²SCAN", "program": "dft", "energy_above_hull_meV_per_atom": 40, "magnetic_order": "none"}, "notes_on_the_results": {"notes": ["The parameters are for atoms at rest. Velocities are for the γ ray of 73 keV. The splitting has the sign of eQVzz, for the ground level's tabulated quadrupole moment Q of +751 mb (Stone, IAEA, INDC(NDS)-0833, 2021).", "By Löwdin's projections in the DFT code, Ir's d orbitals hold 8.22 electrons, and dxy + dx²−y² − (dxz + dyz)/2 − dz² is −0.01, with z along the axis of Vzz. These counts move charge from anions to cations, so they compare only between sites with like neighbours, and to about 0.03 electron. A positive imbalance makes Vzz more positive, but uneven p orbitals, which aren't counted, often outweigh it.", "The isomer shift is against Ir metal, from the density at the nucleus by a straight line that is fitted to the measured shifts of 7 sites. So few sites make the known error itself unsure, and five of them are complex ions, which we calculated in salts of our own choice."]}, "run_times": {"this_property": ["r²SCAN single point with electric field gradients (8 atoms, 2,880 k-points): 4.9 min on 4 vCPUs (Intel Xeon).", "r²SCAN single point with electric field gradients on a coarser k-mesh as a check (8 atoms, 1,350 k-points): 81 s on 4 vCPUs (Intel Xeon).", "r²SCAN single point (8 atoms, 600 k-points): 26 s on 4 vCPUs (AMD EPYC).", "Together these used 27 vCPU-minutes."]}}